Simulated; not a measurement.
{"material": "amorphous Ca₅₀Si₅₀ oxide", "nominal_atomic_percent": {"Ca": 20.0, "O": 60.0, "Si": 20.0}, "how_its_cells_were_made": "The learned potential PET-MAD-S 1.6 cooled 6 melts of about 100 atoms (starting temperature 3700 to 4100 K) at 82 to 90 K/ps, with its pressure corrected to DFT's, to 45% of their starting temperature, and then to 300 K in a few ps. VASP, in r²SCAN+rVV10 without spin, then relaxed each glass's atoms and volume at 0 K. Springs kept the hot anions from pairing. So fast a quench leaves more disorder than a real glass has, and the composition may really crystallise or unmix.", "cells": 6, "density": {"method": "The volume that VASP's r²SCAN+rVV10 gave after the learned potential's quench.", "known_error": "It was 4% from the measured density (root mean square) in 45 oxide glasses and dense films.", "g_per_cm3": 2.82}, "thermal_conductivity": {"method": "Calculated by the harmonic theory of Allen and Feldman, in r²SCAN+rVV10 without spin, by our plane-wave PAW DFT code. That relaxed each cell's atoms again at its volume, to 0.003 eV/Å, and found its force constants by perturbation theory, at 500 eV and Γ. They were interpolated to 4×4×4 wavevectors, with the long-ranged forces of the Born charges. A mode's diffusivity sums its couplings to the others by the heat flux, and we gave that sum's delta function a Gaussian's standard deviation of 1.2 meV, which is four spacings of the lower half of the modes. The modes have Bose–Einstein statistics, and the structure is frozen at every temperature. Anharmonicity, the long free paths of sound waves, any electrons' heat and a film's interfaces are left out.", "known_error": "It usually reads low, and it failed its check on films. For about 55 bulk oxide glasses at room temperature, it gave a median 0.8 of the measured value, and 0.65 to 1.1 for eight in ten. About a quarter of those were measured as diffusivities, which we multiplied by our own heat capacities. For 19 oxide and nitride films the median was 0.8 too, but that range was 0.5 to 1.6, and it predicted the changes between one laboratory's films no better than assuming none. In–Zn and In–Ga–Zn oxides read 0.45 to 0.75, and no oxide of Hf or Zr could be checked. Other temperatures are nearly unchecked, and the cold values can be much lower still, as Si₃N₄'s was at 100 K.", "numerical_tests": "In tests on three to fourteen oxide cells each, other k-points, a higher cutoff or HSE06 moved the value at 300 K by under 2%. Twice the atoms moved Al₂O₃'s by 2%, and SiO₂'s by −1 ± 8%. VASP's force constants, with our own sum, agreed within 3% in two cells.", "cautions": ["Some of these results are doubtful; see the notes after them."], "at_300_k_w_per_m_k": 0.827, "its_standard_error_over_the_cells": 0.01, "by_cell_at_300_k_w_per_m_k": {"1": 0.801, "2": 0.841, "3": 0.805, "4": 0.818, "5": 0.894, "6": 0.803}, "thermal_diffusivity_at_300_k_mm2_per_s": 0.401, "by_temperature_w_per_m_k": {"100 K": 0.47, "150 K": 0.625, "200 K": 0.72, "250 K": 0.783, "300 K": 0.827, "400 K": 0.885, "500 K": 0.92, "600 K": 0.942}, "notes_on_the_results": {"cautions": ["In cell 4, some interpolated modes away from Γ are imaginary, and are left out."]}}, "minimum_thermal_conductivity": {"method": "Cahill and Pohl's formula, for comparison, with the speeds of sound from Voigt's averages of VASP's r²SCAN+rVV10 elastic constants. For those a learned potential proposed how the ions follow a strain.", "known_error": "For about 75 oxides and nitrides, the value at 300 K was a median 1.0 times the measured one, and 0.7 to 1.6 for eight in ten. Such cells' Young's moduli average about a fifth under the measured ones, so the speeds are probably a tenth low.", "longitudinal_and_transverse_speeds_km_per_s": [5.82, 3.15], "at_300_k_w_per_m_k": 1.0, "at_high_temperature_w_per_m_k": 1.2}, "thermodynamics": {"method": "Our harmonic sums over the same r²SCAN+rVV10 modes of our DFT code, at constant volume.", "known_error": "They weren't checked against measurements. They leave out anharmonicity, expansion, the glass transition and the configurational entropy.", "heat_capacity_j_per_g_k": {"100 K": 0.296, "150 K": 0.451, "200 K": 0.569, "250 K": 0.66, "300 K": 0.732, "400 K": 0.835, "500 K": 0.901, "600 K": 0.945}, "vibrational_entropy_at_300_k_j_per_k_and_mole_of_atoms": 17.4, "zero_point_energy_mev_per_atom": 84.6}, "vibrations": {"method": "Our sums over the same harmonic r²SCAN+rVV10 modes and Allen–Feldman diffusivities of our DFT code, with the cells pooled. A participation ratio is 1 where all atoms share a mode's energy equally.", "known_error": "They weren't checked against measurements. In four cells of various glasses, VASP's wavenumbers agreed within about 5 cm⁻¹ (root mean square). So small a cell describes the lowest band poorly, and overstates a localised mode's participation ratio.", "columns": ["per cent of the modes", "their mean diffusivity in mm²/s", "per cent of the conductivity at 300 K", "their mean participation ratio at Γ", "per cent of the infrared intensity at Γ, by the Born charges of every cell"], "by_wavenumber_per_cm": {"0 to 100": [6.5, 0.845, 19.8, 0.42, 0.8], "100 to 200": [17.1, 0.581, 34.8, 0.42, 4.0], "200 to 300": [17.3, 0.419, 23.6, 0.4, 9.3], "300 to 400": [13.3, 0.248, 9.7, 0.38, 8.3], "400 to 500": [11.8, 0.205, 6.0, 0.39, 10.9], "500 to 600": [7.5, 0.2, 3.3, 0.33, 5.9], "600 to 700": [3.4, 0.065, 0.4, 0.17, 2.2], "700 to 800": [3.3, 0.06, 0.3, 0.14, 3.7], "800 to 900": [3.4, 0.053, 0.2, 0.08, 9.9], "900 to 1000": [8.1, 0.132, 0.9, 0.17, 23.8], "1000 to 1100": [7.1, 0.208, 0.9, 0.15, 18.6], "1100 to 1200": [1.3, 0.181, 0.1, 0.07, 2.5]}}, "dielectric_response": {"method": "Perturbation theory in r²SCAN+rVV10 by our DFT code, on a shifted 2×2×2 mesh, with the ions' part from the harmonic modes at Γ. One soft mode can dominate that part in a cell, so these are medians over every cell.", "known_error": "These weren't themselves checked against measurements. In 356 oxide cells both constants were a median 2% above those of a method in VASP, whose static constant erred by about 25% against measured oxides. That one was 1.6 to 1.8 times too high for five of nine films with much La or Zr, and only 0.4 to 0.6 of the four highest measured constants, those of Nb₂O₅, SrTa₂O₆, LaLuO₃ and a bismuth borate.", "electronic_dielectric_constant": 2.69, "static_dielectric_constant": 8.56, "mean_born_charges_e": {"Ca": 2.35, "O": -1.79, "Si": 3.01}}, "run_times": ["r²SCAN+rVV10 relaxation, perturbation theory with a field and Allen–Feldman sums in our DFT code, 6 runs (100 atoms): 417 to 557 s each on 16 vCPUs (AMD EPYC)."]}